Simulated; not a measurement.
{"formula": "Ba2CrSe4", "space_group": "Pnma", "property": "refractive index and optical absorption", "method": {"name": "r²SCAN+rVV10 by independent particles, moved to HSE06's gap, without excitons, local fields, phonons or spin–orbit coupling", "program": "dft", "known_error": "We have no test on magnets, and in our tests on 54 other crystals with direct gaps over 1.2 eV, it missed the refractive index measured below the gap by 3% on average."}, "notes": ["HSE06 can open a false gap in a magnetic chalcogenide, pnictide or intermetallic compound of V, Cr, Fe, Co or Ni that is really a metal, or make a real gap far too wide: in one of our tests three times the measured one.", "The onsets share the error of HSE06's gap. In our tests on 44 magnetic insulators of 3d metals, HSE06 missed the measured gap, mostly an edge of absorption, by 0.7 eV on average, and was usually too wide.", "Coordinates of k are in the reciprocal axes of the conventional cell.", "The remaining notes are on the crystal's structure and ground state.", "Without a U, the gap in r²SCAN+rVV10 of a compound with moments on an open d shell can be several times too narrow.", "r²SCAN+rVV10 can choose the wrong magnetic order, or give one to a crystal that really has none."], "caution": "Some of these results are doubtful; see the notes after them.", "structure": {"cell": {"a": 9.486, "b": 6.935, "c": 12.463}, "sites": [["Ba", "4c", 0.0327, 0.25, 0.1637], ["Ba", "4c", 0.3613, 0.25, 0.8985], ["Cr", "4c", 0.2657, 0.25, 0.5696], ["Se", "4c", 0.0051, 0.25, 0.8932], ["Se", "4c", 0.2017, 0.25, 0.3921], ["Se", "8d", 0.1582, 0.512, 0.6417]], "relaxed_in": "r²SCAN+rVV10", "starting_structure": "a calculated one from the Alexandria database"}, "values": {"refractive_index_at_long_wavelengths": 2.78, "electronic_permittivity": 7.74, "refractive_index_at_589_nm": 2.48, "refractive_index_at_589_nm_by_polarisation": {"along a": 2.52, "along b": 2.36, "along c": 2.57}, "birefringence_at_long_wavelengths": 0.231, "birefringence_at_589_nm": 0.202, "abbe_number": null, "onset_of_direct_absorption_at_1_per_μm_eV": 1.29, "onset_above_band_gap_eV": 0.22, "onset_of_direct_absorption_at_10_per_μm_eV": 1.41, "direct_absorption_at_589_nm_per_μm": 15, "efficiency_of_an_ideal_solar_cell_0.5_μm_thick_by_direct_absorption_percent": 28.1}, "ground_state": {"method": "r²SCAN+rVV10", "program": "dft", "energy_above_hull_meV_per_atom": 69, "magnetic_order": "ferromagnetic"}, "notes_on_the_results": {"notes": ["Every transition is moved up by 0.66 eV, which makes the least direct gap 1.07 eV, as in HSE06. That is also its band gap.", "The transition across r²SCAN+rVV10's least direct gap, at the zone-boundary point k = (0, 0.5, 0), is weak: its Kane energy 2|p|²/m is 0.06 eV, as a mean over polarisations (0.00 along a, 0.00 along b and 0.17 along c). Several states lie at each end, and the Kane energy is summed over those at one end. The first transition at that point whose mean Kane energy is 1 eV or more lies 1.75 eV higher.", "Some polarisation reaches 1 per μm at 1.10 eV, and at 1.35 eV all of them do, a spread of 0.24 eV. By axis, it is first reached at 1.35 eV along a, 1.29 eV along b and 1.10 eV along c.", "Up to 8 eV, the mean ε₂, smoothed by 0.1 eV, has peaks of 4.7 at 1.5 eV, 6.7 at 3.7 eV and 6.0 at 6.5 eV.", "Light of 589 nm lies above the direct gap, so the index there is the real part of a complex one, which we haven't tested and which can change fast with the wavelength. The mean index doesn't rise from 656 nm to 486, where it is 2.73 and 2.72, so it has no Abbe number.", "Sunlight (AM1.5G) offers 45.0 mA/cm² above the band gap of 1.07 eV, of which a film 500 nm thick on a mirror, with no reflection at its front, absorbs 39.5. With only the radiative loss of a perfect absorber with that gap, a film's efficiency would be 28.1%. That is as uncertain as the absorption near the edge.", "The shift exceeds the gap that it corrects, so the strength of the absorption near the edge is uncertain. Where that absorption is strong, the index is uncertain too, even at long wavelengths. In a magnet one shift for all transitions is crude, and those within an ion's own shell, which colour many such crystals, are missing."]}, "run_times": {"this_property": ["HSE06 single point with band energies (28 atoms, 12 k-points, bands at 9 k-points, spin-polarised): 2.6 min on 32 vCPUs (Intel Xeon).", "r²SCAN+rVV10 single point with independent-particle optics (28 atoms, 48 k-points, 12-point k-mesh for the optics, 404 bands, k·p interpolation between the k-points, spin-polarised): 3.3 min on 16 vCPUs (Intel Xeon).", "r²SCAN+rVV10 single point with independent-particle optics (28 atoms, 48 k-points, 1 k-point for the optics, 96 empty bands, spin-polarised): 3.5 min on 16 vCPUs (Intel Xeon).", "Together these used 3.2 vCPU-hours."]}}